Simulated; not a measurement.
{"formula": "K", "space_group": "Im-3m", "property": "relaxed structure and ground state", "method": {"name": "PBE+D3", "program": "dft", "in_general": "The crystal is relaxed with density functional theory in a plane-wave PAW code, using PBE+D3, with spin. That is PBE, a GGA functional, with the D3(BJ) correction for dispersion forces. DFT starts from a learned potential's guess (PET-MAD or PET-OMat) where that lies near the starting structure, and from the starting structure too where the guess goes far. A few collinear magnetic orders are tried wherever a moment survives, and the relaxation keeps the starting symmetry unless such an order lowers it. All this is at 0 K, for perfectly ordered crystals, without zero-point energy, spin–orbit coupling or a Hubbard U."}, "structure": {"cell": {"a": 5.162}, "sites": [["K", "2a", 0, 0, 0]], "relaxed_in": "PBE+D3", "starting_structure": "a measured one from the Crystallography Open Database", "before_relaxation": {"space_group": "Im-3m", "cell": {"a": 5.247}, "sites": [["K", "2a", 0, 0, 0]]}}, "values": {"volume_Å3_per_atom": 68.76, "density_g_per_cm3": 0.94, "formation_energy_eV_per_atom": 0.0, "band_gap_eV": 0.0, "magnetic_order": "none"}, "measured": ["Measured at 78 K: a = 5.247 Å (Barrett, Acta Crystallographica, 1956; COD 9011007). The relaxed volume is 4.8% smaller."], "notes_on_the_results": {"notes": ["Relaxed K: space group Im-3m, 1 atom in the primitive cell, 68.76 Å³ per atom, 0.94 g/cm³", "Neighbours: K has 8 K at 4.47 Å [cube].", "Formation energy: 0.000 eV per atom, from bcc K (space group Im-3m).", "Magnetism: no moments survive from a start with parallel spins. The first, coarse run had moments, which died in the relaxation.", "Band gap (PBE+D3): none, so it is a metal. The density of states at the Fermi level, averaged over about 0.1 eV, is 0.75 per eV per atom."]}, "run_times": {"this_calculation": ["PBE+D3 single point (1 atom, 5×5×5 k-mesh, spin-polarised): 2 s on 4 vCPUs (AMD EPYC).", "PBE+D3 relaxation, 3 runs (1 atom): from 3 s (15×15×15 k-mesh, 2 steps) to 8 s (11×11×11 k-mesh, spin-polarised, 5 steps) on 4 vCPUs (AMD EPYC), summing to 17 s.", "PBE+D3 single point with band energies (1 atom, 9×9×9 k-mesh, bands at 132 k-points): 3 s on 4 vCPUs (AMD EPYC).", "s-dftd3, D3 dispersion energies at several volumes (1 atom): 1 s on 4 vCPUs (Intel Xeon).", "Together these used 92 vCPU-seconds."]}}